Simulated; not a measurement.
{"formula": "Li2ZrF6", "space_group": "P-31m", "property": "the electronic and static permittivities, Born charges and optical vibrations at Γ", "method": {"name": "a repeat of the dielectric response, starting from the crystal as relaxed in r²SCAN", "program": "VASP 6.6.1", "run_in": "r²SCAN", "the_first_calculation_was_run_in": "r²SCAN", "as_run": ["VASP calculated the response to a field from finite fields, and the vibrations at Γ from displacements in r²SCAN, for the crystal as our DFT code relaxed it."], "by_quantity": ["birefringence: r²SCAN, of the electrons alone, at long wavelengths; in size", "refractive index: r²SCAN, of the electrons alone, at long wavelengths"], "the_first_calculation_in_general": "Perturbation theory gives the electronic permittivity and, except in most magnets, the Born charges. Where it can't take the ground state's functional, another stands in. Harmonic vibrations give the ions' part. Against measurements, r²SCAN's electronic permittivity was typically 5% off (HSE06's 2%), at worst 31% high or 66% low, and the top frequency 3%. Across 120 crystals, r²SCAN's static permittivity was typically 4% off below 20, and 21% above. Our DFT code gives the electrons' response and force constants. A repeat uses VASP. Our own scripts take slopes where runs give only forces or Berry phases, impose symmetry and sum rules, find the modes, and apply Gonze and Lee's formulas.", "caveats": ["VASP's response to a field is on a fixed k-mesh, and unlike our DFT code's has no test of its own error."]}, "notes": ["VASP calculated the response to a field from finite fields, and the vibrations at Γ from displacements in r²SCAN, for the crystal as our DFT code relaxed it.", "VASP's response to a field is on a fixed k-mesh, and unlike our DFT code's has no test of its own error. We set its finite fields up to 2.5 times as strong as those from which VASP warns of tunnelling."], "structure": {"cell": {"a": 4.951, "c": 4.642}, "sites": [["Li", "2c", "1/3", "2/3", 0], ["Zr", "1b", 0, 0, 0.5], ["F", "6k", 0.3304, 0, 0.2431]], "relaxed_in": "r²SCAN", "starting_structure": "a measured one from the Crystallography Open Database"}, "values": {"electronic_permittivity": 2.27, "static_permittivity": 9.1, "refractive_index": 1.506, "birefringence": 0.009, "lowest_optical_vibration_at_Γ_in_cm⁻¹": 167, "highest_vibration_at_Γ_without_the_longitudinal_shift_in_cm⁻¹": 577, "highest_vibration_at_Γ_with_the_longitudinal_shift_in_cm⁻¹": 633}, "notes_on_the_results": {"notes": ["Electronic permittivity ε∞, with the ions held: 2.26 in the plane of a and b and 2.29 along c, with a mean of 2.27. Well below the gap and above the vibrations, the mean gives a refractive index of 1.506, and the birefringence is 0.009, with the higher index for a field along c.", "Born charges in e, as means over directions: Li +1.19, Zr +4.55, F −1.16 (principal values −1.94, −0.78 and −0.75).", "Static permittivity, with the ions free and the cell held: 8.32 in the plane of a and b and 10.6 along c, with a mean of 9.09. Of the 6.82 that the ions add to the mean, 1.92 comes from the vibration at 316 cm⁻¹ (kinetic energy 91% Li), 1.46 from that at 167 cm⁻¹ (69% F and 29% Zr) and 1.34 from that at 176 cm⁻¹ (76% F and 24% Zr). The polar vibrations' mean frequency, weighted by what each adds and taken over inverse squares, is 228 cm⁻¹.", "Optical vibrations at Γ, without the longitudinal shift, in cm⁻¹: 167*, 170 (×2), 176* (×2), 214, 242* (×2), 251 (×2), 269, 278, 300, 316* (×2), 337*, 387 (×2), 452* (×2), 481 (×2), 495*, 577. Those marked * are infrared-active. The lowest one's kinetic energy is 69% F and 29% Zr, and the highest one's 100% F. With the field that a long polar wave brings, the highest frequency in any direction is 633 cm⁻¹, and that vibration's kinetic energy is 59% F, 24% Zr and 17% Li."]}, "run_times": {"this_calculation": ["VASP, r²SCAN finite-field permittivity and Born charges with their ground state (9 atoms, 4×4×4 k-mesh): 11 min on 16 vCPUs (AMD EPYC).", "VASP, r²SCAN forces in one displaced cell for Γ phonons, 8 runs (9 atoms, 5×5×5 k-mesh): 53 to 78 s each on 16 vCPUs, summing to 8.4 min.", "Together these used 5.1 vCPU-hours."]}}